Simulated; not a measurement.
{"material": "amorphous SiO₂/largely crystalline HfO₂ with an oxide layer of Tc, at 10.9×10¹⁴ cations/cm²", "family": "thinner and thicker dipole layers between amorphous silica and largely crystalline hafnia", "design": {"dopant": "Tc", "codopant": null, "share": 50, "cations": 12}, "added_cations_1e14_per_cm2": {"Tc": 10.88}, "method": "Learned potentials made this structure. NEP89 quenched the two films, and PET-MAD relaxed them, and then, with every mass set to 25 u, melted the middle of the stack at 5000 K, held it at 3200 K for 4.5 ps, cooled it to 1400 K in 9 ps and then to 100 K, and relaxed it. r²SCAN at 500 eV (PAW, Γ point, dipole correction) then relaxed it for up to 12 steps, towards 0.12 eV/Å. Atoms tagged 0 stayed where the potentials put them, and those tagged 2 moved as one body. The undoped stacks' and crystalline oxides' values were calculated beforehand in the DFT code, with the same PAW files. A threshold shift is the vacuum step of a blank, which is the same stack with a layer of HfO₂, less this stack's. In trials with Tc alone, at eight cations a cell, no chain of bonds joined the silica to the hafnia in 8 of 11 cells. The shift of such a cell is that of two separate faces with the oxide between them, and not of a bonded gate stack. The blank's layer has as many cations as this one. What HSE06 adds to the blank is taken from a blank with eight. No cell was tested for whether bonds still join the silica to the hafnia.", "check_against_measurements": "At this dose the method failed its check. With La, Al and Y, mean shifts from the blank were 0.37 V off, where predicting no shift gives 0.29, though the three came out in the measured order. From the stack with no layer, which wasn't the check's zero, they were 0.20 V off. The measured values were interpolated or scaled from other doses, and the other elements and quantities are unchecked at this one. No measured shift was compared for Tc.", "limits": "There is no silicon channel, gate metal or fixed charge, and the layer was put at the interface by hand. The potentials have no explicit long-range electrostatics. PET-MAD's energies favour large dipoles more than r²SCAN's do, so it probably exaggerates differences between layers. The slab's free faces can set its gap. The melt's height is fixed by an assumed volume for each oxide, which the added thickness mostly repeats.", "note": "This is one small glass. Its step scatters from glass to glass by 0.6 to 1.2 V, depending on the layer, so only the mean of many is a prediction. A state's shares are as the DFT code divides it among the atoms, and another division would give other shares.", "zero_of_the_shifts": "The blank only adds HfO₂ to HfO₂, which should shift nothing, yet its vacuum step lies 0.41 ± 0.05 V from that of the stack with no layer, for an unknown cause. So the zero of these shifts is unsure by about that much, and those from the blank were mostly more negative than the measured ones.", "r2SCAN": {"vacuum_step_hafnia_less_silica_eV": -1.239, "slab_gap_eV": 0.736, "highest_filled_state_shares": {"O": 0.95, "Si": 0.0, "Hf": 0.05, "Tc": 0.0}, "lowest_empty_state_shares": {"O": 0.5, "Si": 0.0, "Hf": 0.01, "Tc": 0.49}, "threshold_shift_V": 0.097, "largest_force_left_eV_per_angstrom": 0.213, "dopants": {"Tc": {"effective_coordination_number": 3.87, "oxygen_bond_angstrom": 1.717, "share_of_its_oxygens_on_Si": 0.08, "share_of_its_oxygens_on_Hf": 0.31}}, "Si_O_Si_bridges": 46, "oxygens_on_one_Si": 4, "O_O_bonds": 0}, "structure_from_the_learned_potentials": {"cell_angstrom": [10.5, 10.5, 35.0], "elements": "O O O O O O Si O Si Si Si O O O O O Si Si Si O O O O O O Si Si Si O O O Si O O O O Si O O O O Si O O O O Si Si O O Si Si O O Si O O O O O Si Si Si Si O O O Si O O O Si O O Hf O O Hf O Hf O O O Hf O Hf O O O O Hf O Hf Hf Hf Hf O O O O O O Hf O O O Hf O Hf O O O O Hf O O Hf Hf O O O Hf O O Hf O Hf O O O Hf Hf O O O Hf Hf O O O O Hf O O O O O O O Tc O Tc Tc O O O O O O Tc O Tc O O O O O O O O O O O Tc Tc Tc O O O Tc O O O O O Tc O O O Tc O O O Tc O O O O", "tags": "101110011011010001010010011000100001011110010000100011110011111001010101211122122221221112212111211211222111121122221212211221122111221221112221111111111111111111111111111111111111111111111111111111", "positions_angstrom": [[7.799, 2.63, 9.639], [5.072, 6.774, 6.319], [6.293, 5.154, 8.827], [8.11, 4.34, 11.62], [1.13, 8.266, 11.785], [7.881, 7.636, 5.982], [1.552, 8.604, 6.325], [6.902, 9.822, 12.179], [4.716, 5.28, 9.33], [4.148, 9.952, 6.157], [8.138, 0.087, 11.464], [5.061, 6.747, 10.045], [2.979, 3.093, 6.227], [3.438, 2.24, 12.064], [3.766, 5.393, 8.049], [9.77, 1.144, 8.414], [4.413, 2.364, 6.458], [5.664, 10.031, 13.202], [8.202, 1.289, 8.818], [4.097, 4.152, 10.288], [1.189, 4.68, 7.808], [5.832, 3.13, 6.15], [1.685, 0.298, 11.915], [2.469, 7.542, 7.189], [9.342, 5.638, 5.261], [0.989, 6.712, 11.39], [3.242, 0.682, 11.679], [9.357, 4.074, 5.708], [6.7, 7.83, 8.174], [0.802, 9.751, 7.188], [1.147, 6.509, 9.774], [0.252, 5.694, 8.67], [4.373, 0.968, 5.61], [9.897, 6.681, 7.669], [2.63, 5.498, 5.726], [7.85, 6.71, 10.356], [3.447, 0.871, 8.611], [8.198, 1.635, 11.971], [0.646, 9.814, 9.728], [5.948, 2.881, 11.601], [1.932, 4.342, 22.462], [7.42, 2.819, 6.43], [1.883, 1.278, 8.428], [4.276, 4.552, 12.867], [0.444, 3.66, 5.62], [4.423, 2.023, 8.046], [1.805, 4.212, 6.352], [0.62, 0.262, 8.428], [4.693, 2.686, 15.913], [3.784, 10.035, 7.75], [9.432, 7.019, 6.129], [6.34, 7.835, 6.596], [4.212, 10.201, 12.52], [9.66, 4.904, 9.571], [6.581, 6.713, 9.357], [2.133, 5.91, 12.203], [8.34, 2.939, 5.022], [7.462, 1.465, 7.363], [3.444, 8.538, 15.854], [3.722, 0.523, 10.147], [4.448, 3.448, 11.715], [8.879, 5.528, 10.85], [3.449, 5.909, 13.138], [3.541, 6.37, 6.774], [8.438, 3.956, 7.106], [7.85, 0.063, 9.837], [2.795, 9.296, 5.452], [7.514, 2.897, 11.212], [5.598, 9.187, 6.032], [9.572, 9.917, 11.791], [0.24, 7.899, 5.585], [0.614, 9.721, 11.334], [7.788, 3.075, 27.96], [6.562, 2.642, 24.019], [2.922, 6.438, 25.621], [4.813, 10.452, 20.5], [7.787, 10.076, 27.961], [3.949, 1.322, 28.457], [9.892, 3.273, 22.143], [1.284, 6.57, 29.552], [7.831, 1.324, 29.917], [10.316, 6.572, 28.158], [10.315, 3.072, 28.16], [3.328, 1.925, 23.072], [2.578, 4.821, 29.928], [1.284, 3.07, 29.553], [9.259, 5.013, 26.275], [4.469, 2.587, 21.486], [6.548, 4.612, 25.734], [7.831, 4.823, 29.915], [6.538, 3.07, 29.547], [9.104, 2.969, 24.524], [9.201, 4.822, 28.445], [9.106, 5.058, 21.459], [0.293, 3.827, 23.929], [8.149, 10.113, 25.703], [0.138, 1.321, 29.973], [4.424, 0.489, 23.747], [8.036, 0.452, 23.906], [5.391, 1.32, 29.978], [6.605, 4.249, 17.473], [1.764, 6.157, 18.175], [1.284, 10.07, 29.553], [0.137, 4.822, 29.974], [2.537, 6.574, 27.971], [9.009, 8.264, 26.309], [7.521, 2.736, 25.859], [1.729, 2.299, 24.36], [8.211, 2.114, 22.823], [10.314, 10.071, 28.162], [9.961, 5.657, 23.396], [8.242, 5.527, 14.915], [5.062, 10.071, 28.165], [6.538, 6.57, 29.546], [2.578, 1.324, 29.93], [5.391, 8.32, 29.978], [5.935, 4.548, 23.792], [9.201, 1.321, 28.445], [7.42, 6.617, 24.431], [2.536, 3.076, 27.97], [7.788, 6.575, 27.96], [6.079, 6.883, 26.045], [4.1, 8.079, 26.317], [2.579, 8.323, 29.927], [3.95, 8.321, 28.456], [0.951, 7.53, 25.309], [9.402, 6.581, 25.2], [5.391, 4.821, 29.978], [7.83, 8.322, 29.915], [1.563, 4.78, 25.313], [4.832, 10.3, 25.571], [2.872, 3.179, 25.85], [0.137, 8.32, 29.975], [5.062, 3.071, 28.165], [1.091, 9.135, 22.862], [6.538, 10.07, 29.547], [9.202, 8.321, 28.445], [4.646, 5.477, 22.146], [6.427, 0.943, 26.014], [6.421, 8.863, 25.711], [5.062, 6.57, 28.164], [3.949, 4.82, 28.457], [2.536, 10.077, 27.971], [3.843, 4.857, 26.442], [9.437, 6.763, 17.152], [8.073, 2.14, 18.635], [4.091, 3.478, 24.166], [2.364, 6.893, 20.972], [9.659, 7.024, 20.403], [8.503, 8.198, 19.821], [7.257, 7.466, 18.982], [1.109, 9.174, 24.539], [9.646, 9.52, 15.537], [5.919, 0.933, 14.003], [0.957, 9.676, 20.198], [0.354, 9.714, 16.684], [8.936, 1.33, 26.434], [3.788, 1.401, 26.331], [1.73, 3.454, 17.967], [9.618, 6.258, 15.542], [9.744, 0.265, 14.416], [8.046, 3.769, 18.189], [8.127, 9.567, 16.259], [7.852, 9.058, 21.275], [7.551, 6.579, 21.821], [5.349, 2.08, 18.885], [0.3, 1.663, 19.404], [0.491, 5.343, 15.251], [7.354, 2.007, 16.156], [3.216, 6.121, 14.751], [3.083, 4.586, 20.12], [8.946, 8.455, 23.723], [10.001, 6.194, 11.815], [7.486, 7.987, 22.858], [5.425, 1.513, 20.455], [1.703, 4.726, 19.051], [1.964, 1.321, 21.68], [9.62, 0.668, 21.722], [5.562, 6.755, 15.988], [5.814, 1.449, 15.768], [10.448, 10.266, 25.1], [5.657, 8.873, 14.323], [4.408, 7.229, 13.049], [2.656, 6.654, 23.54], [4.821, 6.274, 24.674], [0.562, 0.706, 20.748], [7.041, 1.549, 21.116], [9.363, 4.107, 17.161], [9.174, 9.374, 18.845], [2.929, 5.746, 22.055], [5.357, 0.166, 16.755], [2.635, 9.743, 25.022], [8.142, 4.686, 19.719], [4.482, 7.549, 14.998], [9.857, 7.887, 14.65], [5.94, 8.571, 23.101], [0.283, 4.691, 20.097], [7.483, 4.198, 22.401]]}, "structure_after_r2SCAN": {"cell_angstrom": [10.5, 10.5, 35.0], "elements": "O O O O O O Si O Si Si Si O O O O O Si Si Si O O O O O O Si Si Si O O O Si O O O O Si O O O O Si O O O O Si Si O O Si Si O O Si O O O O O Si Si Si Si O O O Si O O O Si O O Hf O O Hf O Hf O O O Hf O Hf O O O O Hf O Hf Hf Hf Hf O O O O O O Hf O O O Hf O Hf O O O O Hf O O Hf Hf O O O Hf O O Hf O Hf O O O Hf Hf O O O Hf Hf O O O O Hf O O O O O O O Tc O Tc Tc O O O O O O Tc O Tc O O O O O O O O O O O Tc Tc Tc O O O Tc O O O O O Tc O O O Tc O O O Tc O O O O", "tags": "101110011011010001010010011000100001011110010000100011110011111001010101211122122221221112212111211211222111121122221212211221122111221221112221111111111111111111111111111111111111111111111111111111", "positions_angstrom": [[7.785, 2.629, 9.637], [5.072, 6.774, 6.319], [6.319, 5.168, 8.784], [8.129, 4.354, 11.62], [1.14, 8.286, 11.784], [7.881, 7.636, 5.982], [1.552, 8.604, 6.325], [6.973, 9.869, 12.272], [4.749, 5.281, 9.302], [4.148, 9.952, 6.157], [8.186, 0.119, 11.499], [5.086, 6.735, 10.041], [2.979, 3.093, 6.227], [3.428, 2.331, 12.05], [3.766, 5.393, 8.049], [9.77, 1.144, 8.414], [4.413, 2.364, 6.458], [5.751, 10.169, 13.3], [8.202, 1.289, 8.818], [4.158, 4.135, 10.244], [1.189, 4.68, 7.808], [5.832, 3.13, 6.15], [1.754, 0.305, 11.936], [2.469, 7.542, 7.189], [9.342, 5.638, 5.261], [1.01, 6.742, 11.356], [3.292, 0.758, 11.695], [9.357, 4.074, 5.708], [6.7, 7.83, 8.174], [0.802, 9.751, 7.188], [1.142, 6.545, 9.741], [0.252, 5.694, 8.67], [4.373, 0.968, 5.61], [9.897, 6.681, 7.669], [2.63, 5.498, 5.726], [7.869, 6.71, 10.349], [3.447, 0.871, 8.611], [8.243, 1.673, 11.977], [0.652, 9.844, 9.748], [5.971, 2.88, 11.634], [2.015, 4.638, 23.163], [7.42, 2.819, 6.43], [1.883, 1.278, 8.428], [4.366, 4.667, 12.792], [0.444, 3.66, 5.62], [4.423, 2.023, 8.046], [1.805, 4.212, 6.352], [0.62, 0.262, 8.428], [5.053, 3.324, 15.41], [3.784, 10.035, 7.75], [9.432, 7.019, 6.129], [6.34, 7.835, 6.596], [4.325, 10.401, 12.588], [9.674, 4.898, 9.575], [6.601, 6.711, 9.353], [2.197, 5.952, 12.116], [8.34, 2.939, 5.022], [7.462, 1.465, 7.363], [3.12, 8.798, 15.518], [3.742, 0.555, 10.155], [4.484, 3.496, 11.7], [8.904, 5.536, 10.851], [3.515, 6.01, 13.048], [3.541, 6.37, 6.774], [8.438, 3.956, 7.106], [7.883, 0.074, 9.872], [2.795, 9.296, 5.452], [7.53, 2.912, 11.214], [5.598, 9.187, 6.032], [9.629, 9.979, 11.855], [0.24, 7.899, 5.585], [0.657, 9.758, 11.355], [7.817, 3.308, 28.689], [6.675, 2.881, 24.768], [2.99, 6.66, 26.344], [5.117, 10.938, 20.779], [7.816, 10.309, 28.69], [3.978, 1.554, 29.186], [9.952, 3.506, 22.811], [1.313, 6.803, 30.282], [7.86, 1.556, 30.646], [10.345, 6.805, 28.888], [10.344, 3.305, 28.89], [3.456, 2.118, 23.79], [2.608, 5.054, 30.658], [1.313, 3.303, 30.282], [9.273, 5.204, 26.992], [4.661, 2.799, 22.254], [6.622, 4.88, 26.458], [7.86, 5.055, 30.645], [6.568, 3.302, 30.276], [9.228, 3.162, 25.218], [9.23, 5.054, 29.174], [9.131, 5.235, 22.101], [0.391, 4.063, 24.573], [8.202, 10.365, 26.439], [0.167, 1.553, 30.702], [4.511, 0.684, 24.502], [8.068, 0.626, 24.599], [5.421, 1.552, 30.707], [6.91, 4.678, 17.862], [1.89, 6.463, 18.926], [1.314, 10.302, 30.282], [0.166, 5.054, 30.704], [2.567, 6.807, 28.7], [9.056, 8.48, 27.003], [7.648, 3.026, 26.588], [1.829, 2.528, 25.022], [8.291, 2.322, 23.573], [10.343, 10.303, 28.891], [10.005, 5.873, 24.106], [8.603, 6.282, 15.612], [5.091, 10.303, 28.894], [6.567, 6.802, 30.275], [2.608, 1.557, 30.659], [5.42, 8.552, 30.707], [5.966, 4.772, 24.541], [9.23, 1.554, 29.174], [7.511, 6.908, 25.151], [2.565, 3.308, 28.699], [7.818, 6.807, 28.689], [6.146, 7.132, 26.794], [4.153, 8.281, 27.05], [2.608, 8.556, 30.656], [3.98, 8.553, 29.185], [1.012, 7.768, 26.018], [9.486, 6.776, 25.928], [5.42, 5.053, 30.707], [7.86, 8.555, 30.644], [1.61, 5.014, 26.008], [4.92, 10.554, 26.345], [2.912, 3.4, 26.566], [0.166, 8.552, 30.704], [5.091, 3.303, 28.894], [1.234, 9.391, 23.585], [6.567, 10.302, 30.276], [9.231, 8.553, 29.174], [4.749, 5.72, 22.878], [6.505, 1.209, 26.75], [6.476, 9.105, 26.462], [5.092, 6.802, 28.893], [3.978, 5.053, 29.186], [2.565, 10.309, 28.7], [3.877, 5.07, 27.165], [9.624, 7.369, 17.962], [8.21, 2.378, 18.706], [4.173, 3.684, 24.898], [2.564, 7.21, 21.681], [9.595, 7.234, 20.978], [8.482, 8.444, 20.403], [7.156, 7.74, 19.67], [1.184, 9.416, 25.261], [10.018, 10.36, 15.92], [6.144, 1.017, 14.13], [0.919, 9.936, 20.847], [0.481, 10.795, 17.217], [9.012, 1.569, 27.151], [3.841, 1.644, 27.063], [1.869, 3.744, 18.689], [9.944, 6.971, 16.345], [10.37, 0.834, 14.596], [8.227, 4.066, 18.71], [8.393, 10.511, 16.329], [7.935, 9.284, 21.931], [7.578, 6.794, 22.526], [5.599, 2.853, 19.614], [0.324, 1.994, 20.234], [0.781, 5.986, 16.169], [7.717, 2.801, 15.754], [3.198, 6.225, 14.65], [3.163, 4.864, 20.869], [9.082, 8.662, 24.351], [10.037, 6.203, 11.8], [7.616, 8.202, 23.534], [5.668, 1.993, 21.037], [1.799, 5.016, 19.771], [2.134, 1.483, 22.355], [9.779, 0.896, 22.562], [5.172, 7.114, 16.216], [6.19, 2.111, 15.624], [10.496, 10.496, 25.783], [5.6, 8.997, 14.412], [4.431, 7.355, 13.003], [2.75, 6.918, 24.264], [4.897, 6.49, 25.417], [0.649, 0.953, 21.497], [7.287, 1.944, 21.703], [9.657, 4.614, 17.983], [9.124, 9.614, 19.404], [3.04, 6.03, 22.767], [5.804, 1.258, 17.016], [2.681, 9.981, 25.811], [8.162, 4.66, 20.43], [4.297, 7.755, 14.956], [10.333, 8.571, 15.454], [6.092, 8.809, 23.857], [0.368, 4.983, 20.806], [7.532, 4.487, 23.164]]}, "run_times": ["melt and quench of 2 cells with the learned potential PET-MAD, 64 runs (198 atoms): 2,517 to 8,341 s each on 4 vCPUs (AMD EPYC, Intel Xeon).", "r²SCAN relaxation, 91 runs (198 atoms): 390 to 1,770 s each on 16 vCPUs (AMD EPYC, Intel Xeon).", "HSE06 single point (198 atoms): 1,706 s on 16 vCPUs (AMD EPYC).", "r²SCAN relaxation, 2 runs (198 atoms): 1,779 to 1,845 s each on 16 vCPUs (AMD EPYC, Intel Xeon)."]}